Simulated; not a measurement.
{"material": "amorphous SiO₂/largely crystalline HfO₂ with an oxide layer of 75% Be and 25% Ca", "family": "dipole layers between amorphous silica and largely crystalline hafnia", "design": {"dopant": "Be", "codopant": "Ca", "share": 25}, "added_cations_1e14_per_cm2": {"Be": 5.44, "Ca": 1.81}, "method": "Learned potentials made this structure. NEP89 quenched the two films, and PET-MAD relaxed them, and then, with every mass set to 25 u, melted the middle of the stack at 5000 K, held it at 3200 K for 4.5 ps, cooled it to 1400 K in 9 ps and then to 100 K, and relaxed it. r²SCAN at 500 eV (PAW, Γ point, dipole correction) then relaxed it for up to 12 steps, towards 0.12 eV/Å. Atoms tagged 0 stayed where the potentials put them, and those tagged 2 moved as one body. The undoped stacks' and crystalline oxides' values were calculated beforehand in the DFT code, with the same PAW files. A threshold shift is the vacuum step of a blank, which is the same stack with a layer of HfO₂, less this stack's.", "check_against_measurements": "This method missed its check: for six elements, differences between mean shifts were 0.32 V off, where 0.25 was allowed and predicting no change gives 0.44. That supports a large change's direction, and not its size. The other quantities are unchecked. No measured shift was compared for Be. No measured shift was compared for Ca.", "limits": "There is no silicon channel, gate metal or fixed charge, and the layer was put at the interface by hand. The potentials have no explicit long-range electrostatics. PET-MAD's energies favour large dipoles more than r²SCAN's do, so it probably exaggerates differences between layers. The slab's free faces can set its gap. The melt's height is fixed by an assumed volume for each oxide, which the added thickness mostly repeats.", "note": "This is one small glass. Its step scatters from glass to glass by 0.6 to 1.2 V, depending on the layer, so only the mean of many is a prediction. A state's shares are as the DFT code divides it among the atoms, and another division would give other shares.", "zero_of_the_shifts": "The blank only adds HfO₂ to HfO₂, which should shift nothing, yet its vacuum step lies 0.26 ± 0.05 V from that of the stack with no layer, for an unknown cause. So the zero of these shifts is unsure by about that much, and those from the blank were mostly more negative than the measured ones. This layer's mean shift is negative from the blank and positive from the stack with no layer, so the calculation doesn't show which way it moves a threshold.", "threshold_shift_of_all_cells_V": {"mean": -0.222, "standard_error": 0.069, "cells": 128, "mean_from_the_stack_with_no_layer": 0.042}, "r2SCAN": {"vacuum_step_hafnia_less_silica_eV": -1.347, "slab_gap_eV": 3.908, "highest_filled_state_shares": {"O": 0.94, "Si": 0.04, "Hf": 0.0, "Be": 0.0, "Ca": 0.02}, "lowest_empty_state_shares": {"O": 0.43, "Si": 0.0, "Hf": 0.57, "Be": 0.0, "Ca": 0.0}, "threshold_shift_V": -0.212, "largest_force_left_eV_per_angstrom": 0.087, "dopants": {"Be": {"effective_coordination_number": 3.24, "oxygen_bond_angstrom": 1.592, "share_of_its_oxygens_on_Si": 0.5, "share_of_its_oxygens_on_Hf": 0.67}, "Ca": {"effective_coordination_number": 4.01, "oxygen_bond_angstrom": 2.37, "share_of_its_oxygens_on_Si": 0.91, "share_of_its_oxygens_on_Hf": 0.18}}, "Si_O_Si_bridges": 39, "oxygens_on_one_Si": 18, "O_O_bonds": 0}, "structure_from_the_learned_potentials": {"cell_angstrom": [10.5, 10.5, 28.0], "elements": "O O Si O O O O Si Si O O Si O O O Si O O Si Si Si O O Si O O O Si O O Si Si O O O O O Si Si O O O Si Si O O Si O O Si O O O O O O O O O Si O Si Si O O O O Si Si O O Si O Hf O Hf O Hf Hf O O Hf Hf O O O O Hf O O O O O O O Hf O Hf O Hf O Hf O O Hf O O Hf O O O Hf O Hf O O O O O Hf O O O Hf O O O O Hf Hf O Hf Hf Hf O O O Hf O O O O O Hf O O Be Be Ca Ca O O Be O Be O Be O Be O", "tags": "0111010001010011100100100000110011000100101011101110101000011010111101111122111211212222112221121111121221112222222211111211121212211212222112221111111111111111", "positions_angstrom": [[2.293, 9.936, 7.226], [7.605, 0.61, 10.224], [0.596, 9.158, 13.652], [0.694, 6.463, 9.847], [10.026, 10.475, 7.431], [7.222, 7.96, 12.839], [7.614, 9.796, 6.122], [3.198, 8.731, 6.632], [0.568, 2.601, 8.699], [4.851, 0.439, 10.418], [9.346, 1.275, 5.334], [4.487, 1.732, 11.367], [1.461, 1.271, 8.707], [9.196, 4.045, 5.466], [8.51, 2.578, 11.857], [6.009, 6.44, 9.816], [1.313, 4.542, 16.895], [6.15, 9.936, 8.278], [1.002, 10.329, 8.126], [9.855, 6.227, 13.764], [3.392, 6.002, 7.508], [3.493, 7.612, 7.785], [9.546, 3.492, 15.812], [0.441, 7.893, 5.832], [5.853, 1.203, 6.316], [0.282, 7.858, 7.473], [1.754, 5.787, 7.574], [6.083, 5.442, 6.774], [4.92, 7.543, 10.144], [3.85, 2.954, 10.544], [0.398, 6.431, 8.284], [9.341, 2.633, 6.255], [5.497, 5.005, 10.477], [2.839, 5.417, 10.814], [2.081, 8.043, 5.56], [0.166, 2.857, 7.157], [4.703, 9.292, 6.15], [4.004, 4.51, 10.105], [6.062, 10.117, 6.662], [10.09, 9.16, 5.25], [7.765, 1.178, 13.805], [6.029, 2.026, 8.777], [8.898, 9.365, 16.399], [9.2, 10.286, 6.026], [0.865, 9.413, 9.522], [1.208, 3.796, 9.507], [10.468, 9.496, 10.895], [9.614, 5.577, 7.688], [10.028, 0.531, 11.185], [7.197, 2.383, 12.894], [9.605, 2.33, 9.44], [6.267, 6.156, 8.216], [10.484, 7.704, 14.051], [4.55, 5.86, 6.307], [1.054, 9.054, 12.054], [10.116, 6.56, 5.32], [7.469, 5.895, 6.0], [5.995, 3.833, 6.777], [8.076, 2.392, 7.235], [6.166, 0.558, 9.455], [3.556, 1.336, 12.638], [9.087, 5.544, 6.111], [8.883, 1.543, 10.609], [3.85, 4.76, 8.478], [9.174, 8.57, 11.043], [9.181, 6.248, 12.316], [10.051, 10.388, 13.834], [8.185, 7.408, 11.688], [6.465, 2.39, 7.26], [0.512, 5.067, 13.855], [7.479, 6.744, 10.419], [8.536, 4.75, 16.081], [6.255, 1.899, 18.112], [7.892, 0.66, 18.635], [4.674, 0.49, 20.74], [8.166, 1.752, 22.319], [0.163, 7.31, 18.584], [8.3, 6.919, 18.721], [10.404, 2.994, 17.596], [6.412, 2.903, 22.748], [4.529, 4.249, 17.016], [2.078, 4.957, 15.088], [9.912, 4.338, 21.217], [10.447, 4.307, 19.108], [4.673, 5.74, 20.735], [9.919, 0.462, 22.693], [1.162, 0.495, 20.736], [4.668, 7.0, 22.316], [3.087, 4.252, 19.138], [8.722, 5.837, 14.892], [9.921, 8.153, 22.746], [8.169, 8.468, 20.933], [4.67, 8.467, 20.928], [3.936, 1.165, 14.974], [8.055, 9.199, 14.984], [4.666, 1.752, 22.319], [3.724, 1.127, 17.614], [4.503, 2.776, 18.479], [2.462, 6.812, 15.322], [5.519, 4.47, 15.097], [8.229, 8.3, 17.394], [1.163, 1.753, 22.318], [1.67, 2.235, 14.667], [1.162, 3.219, 20.926], [1.165, 7.003, 22.313], [2.852, 9.45, 19.159], [8.814, 5.508, 17.482], [6.116, 8.319, 14.57], [6.422, 0.462, 22.691], [4.665, 3.214, 20.924], [2.915, 5.71, 22.678], [9.918, 9.59, 21.22], [8.161, 5.746, 20.736], [2.914, 4.333, 21.214], [8.163, 3.218, 20.928], [1.157, 5.743, 20.733], [5.326, 8.948, 16.41], [2.608, 9.286, 16.785], [6.148, 4.177, 19.063], [1.394, 5.71, 18.61], [6.341, 6.909, 18.661], [2.916, 8.15, 22.744], [4.887, 9.454, 13.637], [2.276, 0.695, 15.982], [8.517, 0.376, 16.808], [6.416, 5.71, 22.692], [6.332, 9.87, 19.046], [6.416, 8.152, 22.75], [4.53, 9.752, 17.985], [6.421, 9.585, 21.222], [8.174, 0.495, 20.738], [0.952, 9.164, 18.32], [4.753, 5.792, 18.595], [6.414, 4.337, 21.219], [8.576, 2.596, 18.321], [9.913, 2.904, 22.746], [2.916, 0.461, 22.687], [8.167, 7.0, 22.32], [2.915, 2.902, 22.744], [1.947, 9.49, 14.489], [9.786, 9.934, 19.11], [1.168, 8.47, 20.922], [9.912, 5.711, 22.688], [2.919, 9.586, 21.219], [3.677, 3.898, 14.327], [0.015, 9.224, 16.475], [3.187, 2.301, 14.065], [4.188, 0.268, 13.721], [2.865, 7.777, 10.516], [10.123, 2.322, 13.801], [5.607, 6.361, 14.882], [5.931, 2.107, 11.976], [2.423, 8.339, 15.534], [0.988, 1.363, 17.4], [7.128, 3.288, 17.998], [3.079, 6.78, 18.326], [8.502, 10.381, 14.053], [6.832, 3.664, 13.795], [1.461, 5.111, 10.167], [7.081, 4.085, 16.442]]}, "structure_after_r2SCAN": {"cell_angstrom": [10.5, 10.5, 28.0], "elements": "O O Si O O O O Si Si O O Si O O O Si O O Si Si Si O O Si O O O Si O O Si Si O O O O O Si Si O O O Si Si O O Si O O Si O O O O O O O O O Si O Si Si O O O O Si Si O O Si O Hf O Hf O Hf Hf O O Hf Hf O O O O Hf O O O O O O O Hf O Hf O Hf O Hf O O Hf O O Hf O O O Hf O Hf O O O O O Hf O O O Hf O O O O Hf Hf O Hf Hf Hf O O O Hf O O O O O Hf O O Be Be Ca Ca O O Be O Be O Be O Be O", "tags": "0111010001010011100100100000110011000100101011101110101000011010111101111122111211212222112221121111121221112222222211111211121212211212222112221111111111111111", "positions_angstrom": [[2.293, 9.936, 7.226], [7.659, 0.569, 10.191], [0.821, 9.051, 13.631], [0.723, 6.456, 9.839], [10.026, 10.475, 7.431], [7.403, 7.804, 12.826], [7.614, 9.796, 6.122], [3.198, 8.731, 6.632], [0.568, 2.601, 8.699], [4.926, 0.424, 10.436], [9.346, 1.275, 5.334], [4.601, 1.706, 11.405], [1.461, 1.271, 8.707], [9.196, 4.045, 5.466], [8.638, 2.47, 11.867], [6.076, 6.409, 9.826], [1.678, 4.391, 16.829], [6.15, 9.936, 8.278], [1.002, 10.329, 8.126], [10.08, 6.104, 13.686], [3.392, 6.002, 7.508], [3.493, 7.612, 7.785], [9.873, 3.308, 15.697], [0.441, 7.893, 5.832], [5.853, 1.203, 6.316], [0.282, 7.858, 7.473], [1.754, 5.787, 7.574], [6.083, 5.442, 6.774], [5.012, 7.526, 10.176], [3.927, 2.938, 10.612], [0.398, 6.431, 8.284], [9.341, 2.633, 6.255], [5.538, 4.976, 10.461], [2.874, 5.394, 10.806], [2.081, 8.043, 5.56], [0.166, 2.857, 7.157], [4.703, 9.292, 6.15], [4.041, 4.486, 10.105], [6.062, 10.117, 6.662], [10.09, 9.16, 5.25], [7.912, 0.966, 13.763], [6.029, 2.026, 8.777], [9.248, 9.082, 16.364], [9.2, 10.286, 6.026], [0.92, 9.383, 9.494], [1.205, 3.783, 9.53], [10.566, 9.426, 10.887], [9.614, 5.577, 7.688], [10.1, 0.451, 11.177], [7.365, 2.227, 12.918], [9.62, 2.278, 9.426], [6.267, 6.156, 8.216], [10.706, 7.583, 13.972], [4.55, 5.86, 6.307], [1.202, 9.007, 12.007], [10.116, 6.56, 5.32], [7.469, 5.895, 6.0], [5.995, 3.833, 6.777], [8.076, 2.392, 7.235], [6.209, 0.556, 9.447], [3.714, 1.23, 12.672], [9.087, 5.544, 6.111], [8.953, 1.462, 10.601], [3.85, 4.76, 8.478], [9.298, 8.473, 11.032], [9.363, 6.127, 12.253], [10.267, 10.268, 13.852], [8.342, 7.277, 11.652], [6.465, 2.39, 7.26], [0.766, 4.971, 13.748], [7.574, 6.65, 10.396], [8.862, 4.557, 16.009], [6.656, 1.628, 18.082], [8.33, 0.429, 18.624], [5.134, 0.209, 20.721], [8.626, 1.471, 22.3], [0.611, 7.034, 18.557], [8.775, 6.638, 18.698], [10.762, 2.851, 17.499], [6.872, 2.622, 22.729], [4.932, 4.002, 17.034], [2.325, 4.846, 14.989], [10.372, 4.057, 21.198], [10.884, 4.05, 19.089], [5.134, 5.459, 20.715], [10.379, 0.18, 22.674], [1.623, 0.214, 20.716], [5.128, 6.718, 22.297], [3.516, 4.005, 19.13], [8.991, 5.681, 14.845], [10.382, 7.872, 22.727], [8.63, 8.187, 20.914], [5.131, 8.186, 20.908], [4.26, 1.083, 14.972], [8.341, 8.987, 14.974], [5.127, 1.471, 22.3], [4.091, 0.925, 17.621], [4.925, 2.535, 18.483], [2.729, 6.691, 15.23], [5.794, 4.309, 15.13], [8.632, 7.985, 17.349], [1.624, 1.472, 22.299], [1.942, 2.087, 14.682], [1.623, 2.938, 20.907], [1.626, 6.722, 22.294], [3.286, 9.171, 19.126], [9.267, 5.238, 17.423], [6.37, 8.159, 14.572], [6.883, 0.181, 22.672], [5.126, 2.933, 20.905], [3.376, 5.429, 22.659], [10.379, 9.309, 21.2], [8.622, 5.464, 20.716], [3.375, 4.052, 21.195], [8.624, 2.938, 20.909], [1.618, 5.462, 20.714], [5.699, 8.767, 16.432], [2.955, 9.123, 16.724], [6.589, 3.905, 19.049], [1.862, 5.445, 18.597], [6.815, 6.629, 18.677], [3.376, 7.869, 22.725], [5.097, 9.31, 13.697], [2.628, 0.547, 15.995], [8.889, 0.093, 16.796], [6.877, 5.429, 22.673], [6.789, 9.62, 19.034], [6.876, 7.871, 22.73], [4.953, 9.572, 18.007], [6.882, 9.304, 21.203], [8.634, 0.214, 20.718], [1.367, 8.893, 18.262], [5.213, 5.545, 18.583], [6.875, 4.056, 21.199], [8.97, 2.373, 18.248], [10.374, 2.623, 22.727], [3.376, 0.18, 22.667], [8.628, 6.719, 22.301], [3.375, 2.621, 22.725], [2.195, 9.366, 14.433], [10.217, 9.646, 19.084], [1.629, 8.189, 20.903], [10.373, 5.43, 22.669], [3.38, 9.305, 21.2], [3.943, 3.782, 14.318], [0.372, 8.958, 16.438], [3.439, 2.185, 14.086], [4.451, 0.157, 13.723], [2.945, 7.758, 10.494], [10.412, 2.136, 13.732], [5.888, 6.198, 14.945], [6.054, 2.052, 12.021], [2.699, 8.215, 15.456], [1.332, 1.213, 17.378], [7.521, 3.035, 17.946], [3.534, 6.522, 18.298], [8.718, 10.228, 14.09], [7.093, 3.508, 13.837], [1.482, 5.106, 10.169], [7.425, 3.903, 16.429]]}, "run_times": ["melt and quench of 2 cells with the learned potential PET-MAD, 64 runs (160 atoms): 3,147 to 11,234 s each on 4 vCPUs (AMD EPYC, Intel Xeon).", "r²SCAN relaxation, 128 runs (160 atoms): 100 to 1,109 s each on 16 vCPUs (AMD EPYC, Intel Xeon).", "HSE06 single point, 4 runs (160 atoms): 388 to 697 s each on 16 vCPUs (AMD EPYC, Intel Xeon)."]}